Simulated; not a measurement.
{"formula": "TlFe2AuBr8", "space_group": "P-1", "property": "effective masses", "method": {"name": "r²SCAN+U+rVV10 without spin–orbit coupling or phonons, as the bare bands' conductivity masses, averaged over each edge's carriers at 300 K", "program": "The DFT code and BoltzTraP2 26.3.1"}, "notes": ["A carrier's mass is the harmonic mean over directions.", "The distance to the next band is the least at one k-point, among the states within 0.1 eV of the edge.", "Spin–orbit coupling on its heavy atoms can change the masses markedly.", "The moments are held in their order, which a real crystal may have lost at 300 K. Another order, even of nearly the same energy, can halve or double a heavy mass.", "These masses can depend strongly on the U, and with the same U two codes differed by a quarter in one of our tests. Real carriers in such a crystal may hop as small polarons, which are left out.", "Coordinates of k are in the reciprocal axes of the conventional cell.", "The remaining notes are on the crystal's structure and ground state.", "In our tests on five chlorides and bromides, the gap in r²SCAN with a U was up to 1.5 eV too narrow.", "r²SCAN+U+rVV10 can choose the wrong magnetic order, or give one to a crystal that really has none."], "caution": "Some of these results are doubtful; see the notes after them.", "values": {"electron_mass_mₑ": 21, "electron_masses_by_direction_mₑ": {"at 14° from c": 12, "at 15° from [1−10]": 29, "at 17° from [11−1]": 41}, "electron_density_of_states_mass_mₑ": 15, "effective_density_of_conduction_states_at_300_K_per_cm3": 1.5e+21, "conduction_bottom_at": "near k = (0.18, −0.16, 0.4)", "distance_to_the_next_conduction_band_of_its_spin_eV": 0.02, "hole_mass_mₑ": 3.0, "hole_masses_by_direction_mₑ": {"at 15° from the normal to the ab plane": 2.2, "at 20° from b": 2.9, "at 16° from the normal to the bc plane": 5.0}, "hole_density_of_states_mass_mₑ": 3.4, "effective_density_of_valence_states_at_300_K_per_cm3": 1.6e+20, "valence_top_at": "zone-boundary point k = (0, 0, 0.5)", "distance_to_the_next_valence_band_of_its_spin_eV": 0.07}, "structure": {"cell": {"a": 7.171, "b": 7.278, "c": 7.931, "alpha": 78.81, "beta": 88.64, "gamma": 72.17}, "sites": [["Tl", "1a", 0, 0, 0], ["Fe", "2i", 0.3631, 0.3739, 0.7885], ["Au", "1f", 0.5, 0, 0.5], ["Br", "2i", 0.1891, 0.7086, 0.7317], ["Br", "2i", 0.2123, 0.2286, 0.5948], ["Br", "2i", 0.3106, 0.6707, 0.2807], ["Br", "2i", 0.3234, 0.2295, 0.071]], "relaxed_in": "r²SCAN+U+rVV10 (U = 2.5 eV on Fe)", "starting_structure": "a calculated one from the Alexandria database"}, "ground_state": {"method": "r²SCAN+U+rVV10", "program": "dft", "energy_above_hull_meV_per_atom": 93, "magnetic_order": "antiferromagnetic"}, "notes_on_the_results": {"notes": ["HSE06 puts the conduction bottom at zone-boundary point k = (0.5, 0.5, 0.5), so the electrons' masses may differ from these.", "The remaining notes are on the crystal's structure and ground state.", "The crystal's relaxation began in space group C2/m with 12 atoms in the primitive cell, and didn't keep that symmetry."], "on_the_method": {"known_error": "We have no test on magnets or on bands as narrow as its electrons' and holes', whose masses depend strongly on the functional and the U, and whose real carriers often hop as small polarons."}}, "run_times": {"this_property": ["r²SCAN+U+rVV10 single point with band energies, 6 runs (12 atoms, 120 k-points, spin-polarised): from 15 s (bands at 1 k-point) to 2.2 min (bands at 264 k-points) on 16 vCPUs, summing to 7.7 min.", "BoltzTraP2, band interpolation and Boltzmann transport (12 atoms, 18 bands, 604 irreducible k-points): 15 s on 4 vCPUs (AMD EPYC).", "Together these used 2.1 vCPU-hours."]}}